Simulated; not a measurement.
{"formula": "RhPd2Pt9", "space_group": "P4/mmm", "property": "orbital make-up of the electronic states", "method": {"name": "r²SCAN, with Löwdin's projections of the states", "program": "our DFT code", "known_error": "In our tests on 61 crystals, our DFT code and VASP agreed within 0.05 eV on a centre and 1 point on a share nine times in ten, but another choice of orbitals often changes a share by 10 to 60% of itself, and typically moves a centre by 0.1 eV, or by 0.3 for an early metal's d and 0.7 for a metal's p."}, "notes": ["Our DFT code projects the states on free atoms' orbitals, made orthogonal by Löwdin's method, and our own script averages over energy, so counts and shares are approximate.", "A shell's centre is the mean energy of the middle 80% of its filled states, over all its element's atoms, and its marks are the means around their 10% and 90% points. Its count includes its share of the bonds, so a formally empty shell has one too.", "Energies are from the Fermi level, and states are counted down to −12 eV. A shell may have gaps between its marks, so its centre is a mean and needn't be a level. Weight in a distant band can pull a mark far out, and the centre too.", "Densities of states are of both spins, and are converged to about 5%, except beside narrow peaks and in dips. Those at the Fermi level are averaged over about 0.1 eV, so beside a steep edge they take in its tail.", "The rest of the states lies in shells that aren't named, such as most elements' outer s, or in no orbital, as between the atoms. Most metals' empty p shells aren't projected on, so their neighbours' counts and shares take in part of that weight.", "These states are calculated without spin–orbit coupling, which would split Pt 5d.", "The remaining notes are on the crystal's structure and ground state.", "The magnetic orders were compared without spin–orbit coupling, which is strong on Rh, and can change which is lowest.", "r²SCAN can give a metal moments that are too large, or that the real one lacks, and can choose the wrong order."], "caution": "The crystal's structure or ground state is in some doubt; see the notes after the results.", "structure": {"cell": {"a": 3.922, "c": 11.808}, "sites": [["Rh", "1a", 0, 0, 0], ["Pd", "2g", 0, 0, 0.3323], ["Pt", "1c", 0.5, 0.5, 0], ["Pt", "2e", 0, 0.5, 0.5], ["Pt", "2h", 0.5, 0.5, 0.3326], ["Pt", "4i", 0, 0.5, 0.1646]], "relaxed_in": "r²SCAN", "starting_structure": "a calculated one from the Alexandria database"}, "values": {"filled_shells": {"Rh 4d": {"electrons_per_atom": 8.1, "centre_eV": -2.78, "lower_mark_eV": -5.8, "upper_mark_eV": -0.4}, "Pd 4d": {"electrons_per_atom": 9.2, "centre_eV": -2.83, "lower_mark_eV": -5.6, "upper_mark_eV": -0.5}, "Pt 5d": {"electrons_per_atom": 8.9, "centre_eV": -3.39, "lower_mark_eV": -6.0, "upper_mark_eV": -0.7}}, "states_at_the_fermi_level_per_eV_per_atom": 1.52, "mean_states_per_eV_per_atom_in_ranges_from_the_fermi_level": {"−1.5 to 0 eV": 1.35, "−0.3 to 0 eV": 1.67, "0 to 0.3 eV": 1.28, "0 to 1.5 eV": 0.6}, "shares_at_the_fermi_level_percent": {"Pt 5d": 70, "Pd 4d": 16, "Rh 4d": 10, "the rest": 4}, "states_at_the_fermi_level_per_eV_per_atom_of_its_element": {"Rh 4d": 1.75, "Pd 4d": 1.46, "Pt 5d": 1.42}}, "ground_state": {"method": "r²SCAN", "program": "our DFT code", "energy_above_hull_meV_per_atom": 4, "magnetic_order": "antiferromagnetic", "kind_of_order_is_decided_in_this_method": false}, "notes_on_the_results": {"notes": ["Within 1.5 eV of the Fermi level the density of states, per eV and atom and averaged over about 0.1 eV, is highest (1.76) at −0.25 eV. Within 1.5 eV of the Fermi level it is lowest (0.22) at +1.45 eV.", "The remaining notes are on the crystal's structure and ground state.", "The magnetic order is undecided, since the lowest states are too close to rank with confidence.", "Spin–orbit coupling takes the ground state's largest spin moment from 1.15 to 0.76 μB."]}, "run_times": {"this_property": ["Our DFT code, r²SCAN single point with density of states (24 atoms, 243 k-points, 867-point k-mesh for the density of states, spin-polarised): 1.9 min on 16 vCPUs (AMD EPYC)."]}}